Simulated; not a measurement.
{"formula": "Bi3S4", "space_group": "C2/m", "property": "orbital make-up of the electronic states", "method": {"name": "r²SCAN+rVV10, with Löwdin's projections of the states", "program": "our DFT code", "known_error": "In our tests on 61 crystals, our DFT code and VASP agreed within 0.05 eV on a centre and 1 point on a share nine times in ten, but another choice of orbitals often changes a share by 10 to 60% of itself, and typically moves a centre by 0.1 eV, or by 0.3 for an early metal's d and 0.7 for a metal's p."}, "notes": ["Our DFT code projects the states on free atoms' orbitals, made orthogonal by Löwdin's method, and our own script averages over energy, so counts and shares are approximate.", "A shell's centre is the mean energy of the middle 80% of its filled states, over all its element's atoms, and its marks are the means around their 10% and 90% points. Its count includes its share of the bonds, so a formally empty shell has one too.", "Energies are from the Fermi level, and states are counted down to −17 eV. A shell may have gaps between its marks, so its centre is a mean and needn't be a level. Weight in a distant band can pull a mark far out, and the centre too.", "Densities of states are of both spins, and are converged to about 5%, except beside narrow peaks and in dips. Those at the Fermi level are averaged over about 0.1 eV, so beside a steep edge they take in its tail.", "The rest of the states lies in shells that aren't named, such as most elements' outer s, or in no orbital, as between the atoms.", "These states are calculated without spin–orbit coupling, which would split Bi 6p."], "structure": {"cell": {"a": 14.834, "b": 3.961, "c": 7.173, "beta": 113.12}, "sites": [["Bi", "2a", 0, 0, 0], ["Bi", "4i", 0.2736, 0, 0.2846], ["S", "4i", 0.1274, 0, 0.4507], ["S", "4i", 0.3691, 0, 0.0125]], "relaxed_in": "r²SCAN+rVV10", "starting_structure": "a calculated one from the Alexandria database"}, "values": {"filled_shells": {"Bi 6s": {"electrons_per_atom": 2.0, "centre_eV": -11.46, "lower_mark_eV": -14.9, "upper_mark_eV": -4.8}, "Bi 6p": {"electrons_per_atom": 2.3, "centre_eV": null, "lower_mark_eV": null, "upper_mark_eV": -1.5}, "S 3p": {"electrons_per_atom": 4.6, "centre_eV": -3.9, "lower_mark_eV": -6.7, "upper_mark_eV": -2.3}}, "states_at_the_fermi_level_per_eV_per_atom": 0.29, "mean_states_per_eV_per_atom_in_ranges_from_the_fermi_level": {"−1.5 to 0 eV": 0.095, "−0.3 to 0 eV": 0.24, "0 to 0.3 eV": 0.38, "0 to 1.5 eV": 0.48}, "shares_at_the_fermi_level_percent": {"Bi 6p": 71, "S 3p": 14, "Bi 6s": 1, "the rest": 14}, "states_at_the_fermi_level_per_eV_per_atom_of_its_element": {"Bi 6s": 0.005, "Bi 6p": 0.49, "S 3p": 0.072}}, "ground_state": {"method": "r²SCAN+rVV10", "program": "our DFT code", "energy_above_hull_meV_per_atom": 141, "magnetic_order": "none"}, "notes_on_the_results": {"notes": ["Part of Bi 6p lies far down, among the s bands, which pull its lower mark down to −12.8 eV, and can pull its centre too, which comes out at −5.35 eV, so neither is given as a value.", "Within 1.5 eV of the Fermi level the density of states, per eV and atom and averaged over about 0.1 eV, is highest (0.82) at the upper end of that range. Unaveraged, it is under 0.002, as in a gap or a very light band, from about −1.53 to −0.83 eV.", "The remaining notes are on the crystal's structure and ground state.", "Another structure of this formula, one built by analogy with a form of Bi₃Se₄, in space group R-3m, lies 28 meV per atom below the crystal.", "Spin–orbit coupling takes the ground state's density of states at the Fermi level from 0.29 to 0.42 per eV per atom."]}, "run_times": {"this_property": ["Our DFT code, r²SCAN+rVV10 single point with density of states (7 atoms, 486 k-points, 2,890-point k-mesh for the density of states): 39 s on 16 vCPUs (AMD EPYC)."]}}